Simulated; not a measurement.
{"formula": "K3NiCl6", "space_group": "P4/mnc", "property": "magnetic ground state among collinear orders", "method": {"name": "r²SCAN+U+rVV10 (U = 2.4 eV on Ni)", "program": "dft", "known_error": "On oxides and halides with a U in our tests, it told rightly whether a magnet has a net moment or is an antiferromagnet in 158 of 184, missed measured ordered moments by 0.3 μB on average, and gave an order to 10 of 11 that really have none. Its competing phases and elements may have used any of our builds. Put on one zero, their energies agreed within 0.13 meV per atom in nine of ten, but about one magnetic run in fifty ended in another state."}, "notes": ["The moments are spins alone, and a site's is that within a sphere whose radius is about 0.4 of its atom's shortest bond.", "A label such as Cl1 counts that element's sites, in the structure's order.", "In our tests on five chlorides and bromides, the gap in r²SCAN with a U was up to 1.5 eV too narrow."], "caution": "Some of these results are doubtful; see the notes after them.", "values": {"magnetic_order": "ferromagnetic", "kind_of_order_is_decided_in_this_method": false, "net_moment_μB_per_formula_unit": 1.0, "magnetisation_T": 0.044, "site_moments_μB": {"Ni": 1.14, "Cl1": 0.07, "Cl2": -0.06}, "list_of_orders": [{"order": "spins opposed in none of the Ni–Ni pairs at 6.97 Å and half at 7.38 Å", "energy_meV_per_magnetic_atom": -0.1}, {"order": "parallel spins", "energy_meV_per_magnetic_atom": 0}, {"order": "spins opposed in none of the Ni–Ni pairs at 6.97 Å and all at 7.38 Å", "energy_meV_per_magnetic_atom": 0.3}, {"order": "spins opposed in half of the Ni–Ni pairs at 6.97 Å and half at 7.38 Å", "energy_meV_per_magnetic_atom": 0.5}, {"order": "spins opposed in all of the Ni–Ni pairs at 6.97 Å and half at 7.38 Å", "energy_meV_per_magnetic_atom": 0.8}]}, "structure": {"cell": {"a": 6.965, "c": 11.001}, "sites": [["K", "2a", 0, 0, 0], ["K", "4d", 0, 0.5, 0.25], ["Ni", "2b", 0, 0, 0.5], ["Cl", "4e", 0, 0, 0.2704], ["Cl", "8h", 0.2033, 0.3782, 0]], "relaxed_in": "r²SCAN+U+rVV10 (U = 2.4 eV on Ni)", "starting_structure": "a calculated one from the Alexandria database"}, "ground_state": {"method": "r²SCAN+U+rVV10", "program": "dft", "energy_above_hull_meV_per_atom": 95}, "notes_on_the_results": {"notes": ["By their coarse meshes of k-points, the list's energies can be several meV off.", "The lowest orders that were compared lie within 1 meV per magnetic atom of each other, so in this method the crystal would order only below about 10 K, if at all, unless other pairs of spins couple more strongly.", "The magnetic order is undecided, since the lowest states are too close to rank with confidence. One of them has opposed spins and no net moment, and the values are for another.", "No state is clearly lower than this one, of those found from six collinear starts. The list's distances and energies, per Ni, are from rougher runs with fewer k-points, on the structure relaxed from parallel spins. With the full k-points, and relaxed only where that promised a gain, the best other state lies 0.1 meV per Ni lower. That is so slight that parallel spins are shown by convention. In the rougher runs, an opposed order at +0.8 meV per Ni has a gap in r²SCAN+U+rVV10 that is 0.21 eV wider than parallel spins'. The list leaves out the state without moments, which lies at +799.", "The electrons with a U may settle in several states, and this is the lowest that a search found in this cell."]}}